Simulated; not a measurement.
{"formula": "MgNiF4", "space_group": "I4_1md", "property": "dielectric response", "method": {"name": "r²SCAN+U (U = 2.4 eV on Ni) finite displacements for the vibrations and the Born charges, by forces and Berry phases, and HSE06 perturbation theory for the electronic permittivity, at 0 K, in its magnetic order", "program": "dft", "known_error": "In our tests of this method on magnetic insulators in which HSE06 gave a value, most of them with a U, the electronic permittivity was typically 5% from the measured one (12 crystals, whose mean errors reached 10%), and the static one typically 7% (15, many measured at room temperature, whose mean errors reached 21%)."}, "notes": ["Perturbation theory here doesn't take r²SCAN with spin, so the electronic permittivity is HSE06's, on the same structure.", "The indices and the reflectance, at normal incidence, hold well below the gap and above the vibrations, and the polarisability is by Clausius and Mossotti's relation. A single permittivity is a mean over directions, and the single index and the reflectance follow from the mean electronic permittivity. The principal indices are listed lowest first, and the birefringence is their spread.", "Tensors have x along a and y in the plane of a and b, and a Born tensor is that of the atom at its site's listed position, with a row for each direction of the field. An element's sites are numbered in the structure's order.", "The listed frequencies are harmonic, at Γ and transverse, with each degenerate set given once. Stability away from Γ wasn't calculated.", "The static permittivity is for a cell that keeps its shape, so it leaves out any part from a piezoelectric strain.", "The remaining notes are on the crystal's structure and ground state.", "In our tests on five chlorides and bromides, the gap in r²SCAN with a U was up to 1.5 eV too narrow. We have tested no fluoride, whose gap may be several eV too narrow.", "r²SCAN+U can choose the wrong magnetic order, or give one to a crystal that really has none."], "structure": {"cell": {"a": 6.57, "c": 6.117}, "sites": [["Mg", "4a", 0, 0, 0], ["Ni", "4a", 0, 0, 0.4972], ["F", "8b", 0, 0.196, 0.7504], ["F", "8b", 0, 0.1982, 0.2456]], "relaxed_in": "r²SCAN+U (U = 2.4 eV on Ni)", "starting_structure": "a calculated one from the Alexandria database"}, "values": {"static_permittivity": 5.01, "electronic_permittivity": 2.17, "ionic_permittivity": 2.84, "refractive_index": 1.47, "principal_refractive_indices": [1.466, 1.466, 1.487], "birefringence": 0.021, "reflectance_below_the_gap": 0.037, "electronic_polarisability_Å3_per_formula_unit": 4.42, "static_permittivity_tensor": [[5.12, 0, 0], [0, 5.12, 0], [0, 0, 4.8]], "electronic_permittivity_tensor": [[2.15, 0, 0], [0, 2.15, 0], [0, 0, 2.21]], "born_charges_e": [{"site": "Mg", "mean": 2.08, "tensor": [[2.11, 0, 0], [0, 1.9, 0], [0, 0, 2.22]]}, {"site": "Ni", "mean": 2.08, "tensor": [[2.17, 0, 0], [0, 1.93, 0], [0, 0, 2.15]]}, {"site": "F1", "mean": -1.06, "tensor": [[-0.66, 0, 0], [0, -1.46, -0.13], [0, -0.14, -1.07]]}, {"site": "F2", "mean": -1.02, "tensor": [[-0.72, 0, 0], [0, -1.22, 0.14], [0, 0.14, -1.12]]}], "infrared_active_frequencies_cm-1": [114, 223, 229, 259, 303, 312, 362, 366, 389, 411, 417, 423, 457, 504], "permittivity_that_each_adds": [0.01, 0.3, 0.48, 0.29, 0.0, 0.02, 0.08, 0.38, 0.04, 0.12, 0.32, 0.02, 0.75, 0.01], "other_optical_frequencies_cm-1": [73, 174, 190, 190, 279, 321, 377, 422, 499, 534], "highest_polar_longitudinal_frequency_cm-1": 590}, "ground_state": {"method": "r²SCAN+U", "program": "dft", "energy_above_hull_meV_per_atom": 1, "magnetic_order": "antiferromagnetic"}, "notes_on_the_results": {"notes": ["Of the 2.84 that the ions add to the mean permittivity, 0.75 comes from the vibration at 457 cm⁻¹ (kinetic energy 69% F and 26% Mg), 0.48 from that at 229 cm⁻¹ (52% F and 40% Ni) and 0.38 from that at 366 cm⁻¹ (66% F and 34% Ni). The lowest vibration that adds 0.1 or more is at 223 cm⁻¹ (46% F and 46% Ni), and adds 0.30. The polar vibrations' mean frequency, weighted by what each adds and taken over inverse squares, is 308 cm⁻¹.", "The lowest optical vibration's kinetic energy is 100% F, and the highest one's 98% F.", "For comparison, the crystal was relaxed again and calculated wholly in PBEsol, with a U of 6.2 eV on Ni. Its volume there is 0.9% larger. Its gap on the k-mesh is then 5.41 eV. That gives a mean electronic permittivity of 2.33 and a static one of 5.37, with the lowest vibration at 75 cm⁻¹. That relaxation, and any run in PBEsol with phonons or Berry phases, count in this record's times, but not in its values."]}, "run_times": {"this_property": ["r²SCAN+U finite-difference Γ-point phonons with their ground state (12 atoms, 4×4×4 k-mesh, spin-polarised): 97 s on 16 vCPUs (AMD EPYC).", "r²SCAN+U single point with Berry-phase polarisation, 15 runs (12 atoms, 4×4×4 k-mesh, spin-polarised): 9 to 25 s each on 4 vCPUs, summing to 4.5 min.", "HSE06 single point (12 atoms, 3×3×3 k-mesh, spin-polarised): 18 s on 16 vCPUs (AMD EPYC).", "HSE06 DFPT permittivity and Born charges with their ground state (12 atoms, 3×3×3 k-mesh, further k-points of its own for the field's response, spin-polarised): 1.7 min on 16 vCPUs (AMD EPYC).", "PBEsol+U single point, 2 runs (12 atoms, spin-polarised): 12 s (4×4×4 k-mesh) and 20 s (256 k-points) on 4 vCPUs (AMD EPYC).", "PBEsol+U relaxation (12 atoms, 4×4×4 k-mesh, spin-polarised, 5 steps): 20 s on 4 vCPUs (AMD EPYC).", "PBEsol+U single point with band energies (12 atoms, 256 k-points, bands at 95 k-points, spin-polarised): 15 s on 16 vCPUs (AMD EPYC).", "PBEsol+U single point with band energies (12 atoms, 256 k-points, bands at 17 k-points, spin-polarised): 33 s on 4 vCPUs (AMD EPYC).", "PBEsol+U DFPT Γ-point phonons, permittivity and Born charges with their ground state (12 atoms, 4×4×4 k-mesh, further k-points of its own for the field's response, spin-polarised): 28 s on 16 vCPUs (AMD EPYC).", "Together these used 94 vCPU-minutes."]}}